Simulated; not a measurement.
{"formula": "BOS", "space_group": "P1", "property": "Seebeck coefficient against doping and temperature", "of": {"carriers": "electrons"}, "method": {"name": "Boltzmann equation at a constant relaxation time, on HSE06's bands with spin–orbit coupling, as our own script fitted them to its levels and r²SCAN's", "program": "The DFT code and BoltzTraP2 26.3.1", "known_error": "In our only tests with gaps over 1 eV in r²SCAN, on three oxides and TiCoSb, whose gaps reach 2.2 eV, it fell short of all 14 measured coefficients, typically by a third."}, "notes": ["BoltzTraP2 interpolated the bands from 753 k-points that symmetry leaves distinct, and misses further points near the edges by about 3 meV.", "Each mass is that of one parabolic band with as many electrons and the same conductivity or Seebeck coefficient.", "While one sign of carrier conducts, the coefficient depends on how the relaxation time changes with energy, and not on its length. The second set of values has scattering in proportion to the density of states, which in doped crystals missed measurements by more, nearly always falling short, and sometimes had the wrong sign.", "The highest power factor is sought among the dopings of 10¹⁷ to 10²¹ per cm³ that give the coefficient the carriers' own sign, and leave the Fermi level within 0.5 eV of the gap.", "Doping only moves the Fermi level in the static crystal's bands, which is crude at 10²¹ per cm³. Phonon drag and polarons are left out, and whether the crystal can be so doped or so heated isn't calculated.", "The remaining notes are on the crystal's structure and ground state.", "The gap in r²SCAN+rVV10 is typically 20 to 30% too narrow, by our tests."], "caution": "Some of these results are doubtful; see the notes after them.", "structure": {"cell": {"a": 4.812, "b": 4.706, "c": 5.121, "alpha": 68.97, "beta": 62.82, "gamma": 60.17}, "sites": [["B", "1a", 0, 0, 0], ["B", "1a", 0.4786, 0.0149, 0.0119], ["O", "1a", 0.2384, 0.8828, 0.1325], ["O", "1a", 0.7378, 0.8992, 0.1175], ["S", "1a", 0.0418, 0.3158, 0.6628], ["S", "1a", 0.4351, 0.3567, 0.6954]], "relaxed_in": "r²SCAN+rVV10", "starting_structure": "a calculated one from the Alexandria database"}, "values": {"net_doping_per_cm3": [1e+18, 1e+19, 1e+20, 1e+21], "seebeck_coefficient_microvolt_per_K": {"300 K": [-684, -486, -288, -94], "600 K": [-734, -536, -337, -134], "900 K": [-757, -558, -360, -155]}, "seebeck_coefficient_with_scattering_by_density_of_states_microvolt_per_K": {"300 K": [-667, -470, -280, -120], "600 K": [-760, -562, -364, -169], "900 K": [-793, -594, -396, -193]}, "seebeck_coefficient_by_axis_microvolt_per_K": {"best conducting": {"300 K": [-685, -487, -289, -95], "600 K": [-735, -536, -338, -134], "900 K": [-757, -559, -360, -155]}, "second": {"300 K": [-624, -426, -228, -25], "600 K": [-665, -467, -267, -57], "900 K": [-686, -488, -288, -78]}, "third": {"300 K": [-627, -429, -234, -38], "600 K": [-675, -477, -278, -70], "900 K": [-698, -499, -300, -94]}}, "conductivity_over_relaxation_time_1e18_per_ohm_m_s": {"300 K": [0.072, 0.72, 7.2, 71], "600 K": [0.071, 0.71, 7.1, 71], "900 K": [0.07, 0.7, 7.0, 70]}, "conductivity_over_relaxation_time_by_axis_1e18_per_ohm_m_s": {"best conducting": {"300 K": [0.21, 2.1, 21, 210], "600 K": [0.21, 2.1, 21, 210], "900 K": [0.21, 2.1, 21, 210]}, "second": {"300 K": [0.0022, 0.022, 0.2, 1.1], "600 K": [0.0013, 0.013, 0.12, 0.77], "900 K": [0.00091, 0.0091, 0.088, 0.61]}, "third": {"300 K": [0.00049, 0.0048, 0.045, 0.27], "600 K": [0.0003, 0.003, 0.029, 0.2], "900 K": [0.00023, 0.0023, 0.022, 0.16]}}, "fermi_level_above_the_conduction_band_bottom_eV": {"300 K": [-0.14, -0.08, -0.02, 0.08], "600 K": [-0.33, -0.21, -0.09, 0.07], "900 K": [-0.53, -0.35, -0.17, 0.05]}, "conductivity_mass_in_electron_masses": {"300 K": [0.39, 0.39, 0.39, 0.39], "600 K": [0.4, 0.4, 0.4, 0.4], "900 K": [0.4, 0.4, 0.4, 0.4]}, "seebeck_mass_in_electron_masses": {"300 K": [4.4, 4.4, 4.3, 3.4], "600 K": [3.2, 3.2, 3.2, 2.6], "900 K": [2.6, 2.6, 2.5, 2.1]}, "highest_power_factor_over_relaxation_time_1e10_W_per_m_K2_s": {"300 K": 84, "600 K": 140, "900 K": 170}, "doping_at_that_power_factor_per_cm3": {"300 K": 4e+20, "600 K": 6e+20, "900 K": 7e+20}, "seebeck_coefficient_at_that_power_factor_microvolt_per_K": {"300 K": -168, "600 K": -179, "900 K": -183}, "gap_of_these_bands_eV": 2.17}, "ground_state": {"method": "r²SCAN+rVV10", "program": "dft", "energy_above_hull_meV_per_atom": 86, "magnetic_order": "none"}, "notes_on_the_results": {"notes": ["The bands are r²SCAN's, corrected by a fit to HSE06's own levels at 90 k-points. Near the edges the fit misses a point that is left out of it by about 1 meV, on average.", "The bands have a gap of 2.17 eV, against a gap of 1.38 eV in r²SCAN with spin–orbit coupling.", "Within 0.3 eV of their bottom, the conduction bands have minima at the zone-boundary point k = (0.5, 0, 0.5) (one valley). Here k is in the reciprocal axes of the conventional cell. Valleys with a barrier of under 15 meV between them count as one.", "The values without an axis are for grains of all orientations side by side. In so low a symmetry the axes are the conductivity's principal ones, which are found anew at each doping and temperature. It can conduct under 5% as well along the second and along the third as it does at best, so the coefficient there is of little use."]}, "run_times": {"this_property": ["r²SCAN single point, 2 runs (6 atoms): 8 s (100 k-points) and 17 s (448 k-points) on 4 vCPUs (AMD EPYC).", "r²SCAN single point with band energies, 3 runs (6 atoms, 100 k-points): from 9 s (bands at 30 k-points) to 20 s (bands at 374 k-points) on 4 vCPUs (AMD EPYC), summing to 42 s.", "r²SCAN+SOC single point with band energies, 5 runs (6 atoms, 100 k-points): from 6 s (bands at 42 k-points) to 18 s (bands at 265 k-points) on 16 vCPUs, summing to 59 s.", "Gaussian-process model of a hybrid's correction to the bands, 3 runs: 2 to 3 s each on 4 vCPUs (AMD EPYC), summing to 8 s.", "HSE06+SOC single point with band energies, 2 runs (6 atoms, 80 k-points, light settings): 47 s (bands at 28 k-points) and 68 s (bands at 20 k-points) on 16 vCPUs (Intel Xeon).", "BoltzTraP2, band interpolation and Boltzmann transport (6 atoms, 4 bands, 753 irreducible k-points): 20 s on 4 vCPUs (AMD EPYC).", "BoltzTraP2, band interpolation and search for valleys (6 atoms, 4 bands, 753 irreducible k-points): 19 s on 4 vCPUs (AMD EPYC).", "Together these used 54 vCPU-minutes."]}}